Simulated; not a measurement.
{"formula": "Th5Sn4", "space_group": "P6_3/mcm", "property": "optical response and colour of a metal", "method": {"name": "r²SCAN", "program": "dft", "known_error": "In our tests on 21 metals, its reflectance near 633 nm missed the measured one by 4 percentage points in the median, but by 19 to 28 in copper, TiN and AuAl₂, and in an earlier test by 38 in VN."}, "notes": ["The spectrum is that of independent particles, without local fields or spin–orbit coupling. The free electrons' damping isn't calculated, but taken as 0.1 eV. The transitions between bands are smeared by 0.1 eV, and their lifetimes, which would smooth peaks and dips, are left out.", "A reflectance is a flat surface's at normal incidence, and the colour is that of its mirror reflection in daylight. They and ε are means over polarisations. The film is free-standing and has that mean ε, and the sunlight is AM1.5G. The sphere is far smaller than the wavelength, and a value for a range is a mean over photon energy.", "The lowest plasmon is taken as the first energy at which ε₁ rises through zero with an ε₂ under 2, or under 5 if that zero is sharp. The strongest peak of energy loss can lie far higher. Over 8 eV ε₁ often grazes zero, so the plasmon can be many eV wide, and another zero could have counted. Its energy hasn't been tested against measurement."], "caution": "The crystal's structure or ground state is in some doubt; see the notes after the results.", "structure": {"cell": {"a": 9.719, "c": 6.585}, "sites": [["Th", "4d", "1/3", "2/3", 0], ["Th", "6g", 0.2778, 0, 0.25], ["Sn", "2b", 0, 0, 0], ["Sn", "6g", 0.6178, 0, 0.25]], "relaxed_in": "r²SCAN", "starting_structure": "a measured one from the Crystallography Open Database"}, "values": {"unscreened_plasma_energy_of_free_electrons_eV": 2.71, "least_unscreened_plasma_energy_over_polarisations_eV": 1.96, "polarisation_of_plasmon_and_onset": "along c", "lowest_plasmon_eV": 14.38, "interband_onset_eV": null, "reflectance_percent": {"450 nm": 53, "550 nm": 57, "633 nm": 55, "650 nm": 56}, "permittivity_at_633_nm": {"ε1": 1.1, "ε2": 23}, "interband_ε2": {"0.5 eV": 50, "0.75 eV": 46, "1 eV": 33, "1.25 eV": 32, "1.5 eV": 28, "2 eV": 23, "3 eV": 14, "5 eV": 9.0}, "colour_CIELAB": {"L*": 80, "a*": -2, "b*": 2, "C*": 3}, "sunlight_absorbed_by_an_opaque_piece_percent": 42, "daylight_through_a_10_nm_film_percent": 20, "width_of_hyperbolic_range_eV": 0.0, "absorption_of_a_small_sphere_in_water_um2_per_um3": {"400 to 700 nm": 14, "700 to 1350 nm": 4.2}, "mean_interband_ε2_from_800_to_2500_nm": 37}, "ground_state": {"method": "r²SCAN", "program": "dft", "energy_above_hull_meV_per_atom": 0, "magnetic_order": "none"}, "notes_on_the_results": {"notes": ["The free electrons' plasma energy is 2.71 eV (2.0 across c and 3.8 along c). The plasmon is given for light polarised along c, where the crystal conducts best. That polarisation's ε₁ first rises through zero at 1.94 eV, but with an ε₂ of 21 that is too damped to count as a plasmon. The lowest zero that is sharp, or has little loss, is the plasmon at 14.38 eV.", "For light polarised along c, the ε₂ of the transitions between bands is already over 1 at 0.3 eV, the lowest energy that is looked at, so no onset is given. A clear window, in which it stays under 1 just above the plasmon, is looked for only where the plasmon lies under 5 eV.", "The absorption of a small sphere of it in water has no strong, clear peak between 0.5 and 5 eV, but rises to 53 μm² per μm³ by 5 eV. The sphere's plasmon needs ε₁ near −3.5 and a small ε₂.", "From 0.3 eV, the lowest energy that is looked at, to 1.93 eV, ε₁ is negative for one polarisation and positive for another, and that is the widest of several such stretches. But to count as hyperbolic it has to be larger in size than ε₂ in both, and no such range is 0.05 eV wide. Within that stretch it comes nearest at 1.08 eV, where ε is 19 + 31i across c and −19 + 35i along c.", "The remaining notes are on the crystal's structure and ground state.", "Learned potentials relaxed some other structures of this formula and put them higher, and DFT didn't calculate them, so one may still be lower."]}, "run_times": {"this_property": ["r²SCAN single point with independent-particle optics (18 atoms, 175 k-points, 383 bands, k·p interpolation between the k-points): 7.7 min on 4 vCPUs (AMD EPYC)."]}}